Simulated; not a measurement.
{"formula": "CuGaSnSe4", "space_group": "I-4", "property": "Raman spectrum", "method": {"name": "harmonic modes at Γ, from force constants by displacements in r²SCAN+rVV10, and Born charges and Raman tensors by perturbation theory in r²SCAN, with Placzek's formula for a powder's areas at 532 nm and 300 K, off resonance", "program": "The DFT code, with our own scripts for the modes, their symmetries and their areas", "known_error": "In our tests on 40 insulators, half of 110 measured Raman lines were met within 1.4%, and nine in ten within 7%; the line of largest area was the one that is measured strongest in 8 of 10 crystals (whose spectra we took from memory), and no efficiency was set against a measured one."}, "notes": ["Strongest means of largest area. Widths aren't calculated, and a narrow line may stand taller.", "Only a few kinds of bond are examined in naming a mode's motion, so it may also stretch others.", "Copper's filled 3d levels lie too high in r²SCAN, which often makes the gap far too narrow, so the electrons' response may be several times too large.", "Stability away from Γ wasn't calculated.", "The values leave out spin–orbit coupling.", "The remaining notes are on the crystal's structure and ground state.", "r²SCAN+rVV10 puts Cu's and Ag's filled d levels too high, so such a compound's gap is typically 0.6 to 1.1 eV too narrow, and can close."], "caution": "Some of these results are doubtful; see the notes after them.", "structure": {"cell": {"a": 5.562, "c": 11.108}, "sites": [["Cu", "2a", 0, 0, 0], ["Ga", "2b", 0, 0, 0.5], ["Sn", "2c", 0, 0.5, 0.25], ["Se", "8g", 0.2249, 0.2737, 0.8746]], "relaxed_in": "r²SCAN+rVV10", "starting_structure": "a calculated one from the Materials Project"}, "values": {"lines_allowed_by_symmetry": 13, "strongest_line_cm-1": 180, "strongest_line_percent_of_area": 37, "strongest_line_efficiency_1e-9_per_cm_per_sr": 20000, "total_efficiency_1e-9_per_cm_per_sr": 55000, "lines": [{"frequency_cm-1": 69, "symmetry": "E", "area_percent_of_strongest": "<1", "kinetic_energy_and_motion": "Se 49%, Cu 32%, Sn 16%"}, {"frequency_cm-1": 85, "symmetry": "B", "area_percent_of_strongest": "<1", "kinetic_energy_and_motion": "Cu 41%, Se 33%, Ga 18%"}, {"frequency_cm-1": 92, "symmetry": "E", "area_percent_of_strongest": 9, "kinetic_energy_and_motion": "Se 51%, Ga 27%, Sn 17%"}, {"frequency_cm-1": 119, "symmetry": "B", "area_percent_of_strongest": 6, "kinetic_energy_and_motion": "Se 55%, Sn 34%"}, {"frequency_cm-1": 139, "symmetry": "A", "area_percent_of_strongest": 59, "kinetic_energy_and_motion": "Se 100%"}, {"frequency_cm-1": 166, "symmetry": "E", "area_percent_of_strongest": 22, "kinetic_energy_and_motion": "Cu 52%, Se 45%; stretches Cu–Se"}, {"frequency_cm-1": 180, "symmetry": "B", "area_percent_of_strongest": 7, "kinetic_energy_and_motion": "Cu 45%, Se 44%; stretches Cu–Se"}, {"frequency_cm-1": 180, "symmetry": "A", "area_percent_of_strongest": 100, "kinetic_energy_and_motion": "Se 100%"}, {"frequency_cm-1": 197, "symmetry": "A", "area_percent_of_strongest": 48, "kinetic_energy_and_motion": "Se 100%"}, {"frequency_cm-1": 220, "symmetry": "B", "area_percent_of_strongest": 8, "kinetic_energy_and_motion": "Se 65%, Sn 35%"}, {"frequency_cm-1": 228, "symmetry": "E", "area_percent_of_strongest": 4, "kinetic_energy_and_motion": "Se 57%, Sn 30%"}, {"frequency_cm-1": 239, "symmetry": "E", "area_percent_of_strongest": 2, "kinetic_energy_and_motion": "Ga 45%, Se 41%; stretches Ga–Se"}, {"frequency_cm-1": 246, "symmetry": "B", "area_percent_of_strongest": 1, "kinetic_energy_and_motion": "Ga 52%, Se 46%; stretches Ga–Se"}], "optical_modes_by_where_symmetry_allows_them": {"Raman": "3A", "Raman and infrared": "5B + 5E"}, "mean_electronic_permittivity": 9.17}, "ground_state": {"method": "r²SCAN+rVV10", "program": "dft", "energy_above_hull_meV_per_atom": 12, "magnetic_order": "none"}, "notes_on_the_results": {"notes": ["In the vibration at 180 cm⁻¹, with the largest move of an atom taken as 0.1 Å, the first-order changes of length include +0.08 Å for Cu–Se (2.41 Å long), −0.06 Å for Ga–Se (2.42 Å long) and −0.04 Å for Sn–Se (2.56 Å long).", "With a least direct gap of only 0.78 eV in r²SCAN+rVV10, the Raman strengths are rough, and in our test a gap of 1.2 eV gave ZnO the wrong strongest line. They grow fast as a gap narrows, so any error in the gap shows in them, and a laser of 2.33 eV that is near the real gap, or above it, gives other strengths, by resonance.", "Polar modes are given at their transverse frequencies, with only the Raman area that is scattered within about 15 cm⁻¹ of those. Their longitudinal and oblique waves scatter at other frequencies, up to 258 cm⁻¹, and are left out of the lines, the total and the shares."]}, "run_times": {"this_property": ["r²SCAN+rVV10 finite-difference Γ-point phonons with their ground state (7 atoms, 245 k-points): 2.6 min on 16 vCPUs (Intel Xeon).", "r²SCAN DFPT permittivity and Born charges with their ground state (7 atoms, 245 k-points, 980-point k-mesh for the density and further k-points of its own for the field's response): 62 s on 16 vCPUs (AMD EPYC).", "r²SCAN DFPT Raman tensors and χ⁽²⁾ with their ground state (7 atoms, 4×4×4 k-mesh, 10×10×10 k-mesh for the density and further k-points of its own for the field's response): 17 min on 16 vCPUs (Intel Xeon).", "Together these used 5.6 vCPU-hours."]}}